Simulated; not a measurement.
{"formula": "Ba3In2O5Te", "space_group": "P4/mmm", "property": "effective masses", "method": {"name": "r²SCAN without spin–orbit coupling or phonons, as the bare bands' conductivity masses, averaged over each edge's carriers at 300 K", "program": "The DFT code and BoltzTraP2 26.3.1"}, "notes": ["A carrier's mass is the harmonic mean over directions.", "The distance to the next band is the least at one k-point, among the states within 0.1 eV of the edge.", "Spin–orbit coupling on its heavy atoms can change the masses markedly.", "Values are capped at 50 mₑ. A heavier mass is only rough, and the interpolation's noise can make it far too light.", "The remaining notes are on the crystal's structure and ground state.", "The gap of an oxide of Zn, Cd, In or tetravalent Sn in r²SCAN is often half the real one.", "With spin–orbit coupling a gap in r²SCAN is usually too narrow, so it needn't be nearer the real one than the gap without."], "caution": "Some of these results are doubtful; see the notes after them.", "structure": {"cell": {"a": 4.266, "c": 11.963}, "sites": [["Ba", "1a", 0, 0, 0], ["Ba", "2g", 0, 0, 0.3347], ["In", "2h", 0.5, 0.5, 0.1727], ["O", "1c", 0.5, 0.5, 0], ["O", "4i", 0, 0.5, 0.1942], ["Te", "1d", 0.5, 0.5, 0.5]], "relaxed_in": "r²SCAN", "starting_structure": "a calculated one, made by putting other elements into a structure from the Materials Project or the Crystallography Open Database and relaxing it with the learned potential PET-OMat"}, "values": {"electron_mass_mₑ": 0.22, "electron_masses_by_direction_mₑ": {"in the ab plane": 0.23, "along c": 0.19}, "electron_density_of_states_mass_mₑ": 0.21, "effective_density_of_conduction_states_at_300_K_per_cm3": 2.4e+18, "conduction_bottom_at": "Γ", "distance_to_the_next_conduction_band_eV": 1.71, "hole_mass_mₑ": 0.82, "hole_masses_by_direction_mₑ": {"in the ab plane": 0.54, "along c": "over 50"}, "hole_density_of_states_mass_mₑ": 5.2, "effective_density_of_valence_states_at_300_K_per_cm3": 3e+20, "valence_top_at": "Γ", "distance_to_the_next_valence_band_eV": 0.0}, "ground_state": {"method": "r²SCAN", "program": "dft", "energy_above_hull_meV_per_atom": 0, "magnetic_order": "none"}, "notes_on_the_results": {"notes": ["Holes, whose edge lies at Γ: 0.54 mₑ in the ab plane and 240 along c, with a harmonic mean of 0.82. Their density-of-states mass, with all bands and valleys, is 5.20 mₑ. Two bands meet at the edge.", "The gap of these bands, 0.25 eV, is well under HSE06's with spin–orbit coupling, 0.42, so a light band's mass is probably too light."], "on_the_method": {"known_error": "These bands' gap is far from HSE06's, which our tests don't cover, and a light band's mass can then be off by a factor of two or more."}}, "run_times": {"this_property": ["r²SCAN single point with band energies, 2 runs (11 atoms, 100 k-points): 26 s (bands at 1 k-point) and 46 s (bands at 40 k-points) on 4 vCPUs (AMD EPYC).", "r²SCAN single point with band energies, 5 runs (11 atoms, 100 k-points): from 9 s (bands at 136 k-points) to 14 s (bands at 250 k-points) on 16 vCPUs (AMD EPYC), summing to 54 s.", "BoltzTraP2, band interpolation and Boltzmann transport (11 atoms, 3 bands, 645 irreducible k-points): 16 s on 4 vCPUs (AMD EPYC).", "Together these used 20 vCPU-minutes."]}}